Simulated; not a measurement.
{"formula": "MnPd8Cu2", "space_group": "C2/m", "property": "magnetic moments under pressure", "method": {"name": "r²SCAN, from cells of slightly less and more volume with the shape and atoms relaxed, at 0 K", "program": "dft", "known_error": "In our tests of r²SCAN on three strongly magnetic metals, the net moment's fall with pressure was within 12% of the measured one in two of them, but three times too small in YFe₂, and in 29 crystals whose d ln m/d ln V was 1 or more, another meta-GGA found no magnetic order in half, and typically differed by a factor of two in the rest."}, "notes": ["The remaining notes are on the crystal's structure and ground state.", "r²SCAN can give a metal moments that are too large, or that the real one lacks, and can choose the wrong order."], "values": {"log_moment_slope_with_log_volume": 0.24, "hydrostatic_bulk_modulus_GPa": 171}, "structure": {"cell": {"a": 13.797, "b": 3.874, "c": 6.161, "beta": 106.72}, "sites": [["Mn", "2a", 0, 0, 0], ["Pd", "4i", 0.096, 0, 0.4573], ["Pd", "4i", 0.1821, 0, 0.9153], ["Pd", "4i", 0.3595, 0, 0.806], ["Pd", "4i", 0.4529, 0, 0.2698], ["Cu", "4i", 0.2729, 0, 0.3639]], "relaxed_in": "r²SCAN", "starting_structure": "a calculated one from the Alexandria database"}, "ground_state": {"method": "r²SCAN", "program": "dft", "energy_above_hull_meV_per_atom": 14, "magnetic_order": "antiferromagnetic"}, "notes_on_the_results": {"notes": ["With 2% less and more volume (steps of 0.02 in ln V), and the shape and atoms relaxed, in the same magnetic order, the pressure changes by +3.60 and −3.24 GPa, which is a bulk modulus of 171 GPa. Each 1% of volume changes a by 0.34%, b by 0.32% and c by 0.35%, and the angles too.", "The integral of the spin density's size, which is 0.49 μB per atom, changes by −0.50% when squeezed and by +0.48% when stretched, so d ln m/d ln V is 0.24."]}, "run_times": {"this_property": ["r²SCAN relaxation in a fixed cell, 9 runs (22 atoms, 300 k-points, spin-polarised): from 68 s (1 step) to 3.5 min (2 steps) on 16 vCPUs (Intel Xeon), summing to 19 min."]}}